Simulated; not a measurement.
{"formula": "LaPd6Al", "space_group": "P4/mmm", "property": "Bader charges", "method": {"name": "r²SCAN, with Bader's analysis of the density", "program": "our DFT code", "known_error": "In our tests on over 100 crystals, our DFT code's and VASP's mean charges of an element differed by 0.01 e in the median, and by about 0.3 e at most, in perchlorates, where our DFT code's match a calculation with all the electrons."}, "notes": ["Sites are numbered by element in the order of the structure's list, and are given only where an element's atoms differ by 0.05 e or more.", "A Bader charge is not an oxidation state: in a salt it's usually smaller, and in an alloy it also counts how the atoms share the space.", "Our own script averages the atoms' charges, and gives any maximum of the density on a bond between two like atoms of a non-metal or metalloid to those atoms.", "Electrons between the atoms, as in an electride, count as an atom's unless the density has a maximum there."], "values": {"mean_charges_e": {"La": 1.47, "Pd": -0.52, "Al": 1.68}, "charges_of_unlike_sites_e": {"Pd1": -0.52, "Pd2": -0.3, "Pd3": -0.58}, "mean_basin_volumes_Å3": {"La": 18.0, "Pd": 17.8, "Al": 7.7}}, "structure": {"cell": {"a": 4.123, "c": 7.807}, "sites": [["La", "1a", 0, 0, 0], ["Pd", "1c", 0.5, 0.5, 0], ["Pd", "1d", 0.5, 0.5, 0.5], ["Pd", "4i", 0, 0.5, 0.2786], ["Al", "1b", 0, 0, 0.5]], "relaxed_in": "r²SCAN", "starting_structure": "a calculated one from the Alexandria database"}, "ground_state": {"method": "r²SCAN", "program": "our DFT code", "energy_above_hull_meV_per_atom": 43, "magnetic_order": "none"}, "run_times": {"this_property": ["Our DFT code, r²SCAN single point with Bader charges (8 atoms, 648 k-points): 23 s on 4 vCPUs (AMD EPYC)."]}}